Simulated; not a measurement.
{"formula": "YNi5", "space_group": "P6/mmm", "property": "surface energy and work function", "of": {"face": "(1 0 -1 1)", "terminations": ["Ni, with Ni at 0.48 Å and Ni at 0.95 Å beneath it as cut", "YNi2, with Ni at 0.95 Å beneath it as cut"]}, "method": {"name": "r²SCAN on a slab", "program": "dft", "known_error": "In our r²SCAN tests on four faces of Fe and Ni, work functions were 0.25 to 1.0 eV too low, and Fe's mean surface energy matched measurement; other magnets' are untested."}, "notes": ["The slab was started in the crystal's magnetic order, and no other was tried at the face.", "The surface stress is rough: in our test on one face of a metal, it went from 0.8 to 1.9 N/m with the mesh and the thickness.", "The moments are sizes, for each element's outermost atoms, however deep those lie. Each is within a sphere whose radius is about 0.4 of its atom's shortest bond, so a change in that bond at the face changes the value by that alone.", "The cut breaks 32.4 Ni–Ni (2.40 to 2.80 Å) and 32.4 Y–Ni (2.80 to 3.11 Å) bonds per nm², for the two new faces together.", "The slab's two sides differ, so its energy and stress are their means, and any pair of numbers is in the order of the terminations.", "The slab is bare and stoichiometric. A learned potential (PET-OMat) chose its cut and starting positions, from which r²SCAN relaxed it, with its middle held. A reconstruction may have been missed, and no other thickness was tried.", "The remaining notes are on the crystal's structure and ground state.", "r²SCAN can give a metal moments that are too large, or that the real one lacks, and can choose the wrong order."], "structure": {"cell": {"a": 4.842, "c": 3.913}, "sites": [["Y", "1a", 0, 0, 0], ["Ni", "2c", "1/3", "2/3", 0], ["Ni", "3g", 0.5, 0, 0.5]], "relaxed_in": "r²SCAN", "starting_structure": "a measured one from the Crystallography Open Database", "slab": {"atoms": 24, "thickness_A": 11.4, "surface_cell": {"a": 4.84, "b": 6.23, "gamma": 67.1}}}, "values": {"mean_surface_energy_J_per_m2": 2.18, "work_function_eV": [4.29, 3.7], "mean_tensile_surface_stress_averaged_over_directions_N_per_m": 1.9, "outer_atoms_move_out_from_slab_middle_A": [{"Ni": -0.13}, {"Ni": -0.1, "Y": -0.18}], "moment_within_spheres_of_topmost_atoms_μB": [{"Ni": 0.73}, {"Ni": 0.61}], "their_moment_within_spheres_in_the_crystal_μB": [{"Ni": 0.4}, {"Ni": 0.51}]}, "ground_state": {"method": "r²SCAN", "program": "dft", "energy_above_hull_meV_per_atom": 0, "magnetic_order": "ferromagnetic"}, "notes_on_the_results": {"notes": ["Another cut of this face gives 2.18 J/m², as the mean of its two sides.", "Another cut of this face gives 2.21 J/m²."]}, "run_times": {"this_property": ["The learned potential PET-OMat, first guess at the structure, which DFT may not use (6 atoms): 7 s on 4 vCPUs (AMD EPYC).", "The learned potential PET-OMat, screening and relaxations of candidate slabs, 3 runs (at most 96 atoms): from 33 s (1 face) to 1.8 min (12 faces) on 16 vCPUs, summing to 3.0 min.", "r²SCAN relaxation in a fixed cell, 5 runs (spin-polarised, cell with vacuum, 4 steps): from 29 s (18 atoms, 64 k-points) to 5.9 min (48 atoms, 24 k-points) on 16 vCPUs (AMD EPYC), summing to 13 min.", "r²SCAN single point, 7 runs (spin-polarised): from 24 s (18 atoms, 144 k-points, cell with vacuum) to 11 min (48 atoms, 54 k-points, cell with vacuum) on 16 vCPUs (AMD EPYC), summing to 23 min.", "r²SCAN single point, 2 runs (6 atoms, spin-polarised): 21 s (2,448 k-points) and 79 s (2,688 k-points) on 4 vCPUs (AMD EPYC).", "Together these used 11 vCPU-hours.", "These runs were for 5 cuts of its faces together."]}}